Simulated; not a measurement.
{"formula": "Pb2CdO2Cl2", "space_group": "C2/m", "property": "infrared spectrum", "method": {"name": "r²SCAN+rVV10, from the harmonic vibrations at Γ and the Born charges, with the response to a field in r²SCAN", "program": "dft", "known_error": "In our tests of r²SCAN on 200 measured infrared and Raman lines of 41 crystals, half of the frequencies were within 1.6% and nine in ten within 7%, soft ones worst, but no intensity was compared with a measurement."}, "notes": ["By symmetry, the optical modes are 6Ag + 3Bg, seen in Raman spectra alone; and 3Au + 6Bu, seen in infrared spectra alone.", "Only a few kinds of bond are examined in naming a mode's motion, so it may also stretch others.", "The lines are at their harmonic, transverse frequencies. Stability away from Γ wasn't calculated. Intensities are areas, averaged over directions and for a mole of the formula as it's written. A relative one has the largest as 100, and is null where symmetry forbids the line. Brackets give the direction of the field that is absorbed. Only the main shares of the kinetic energy are given.", "The values leave out spin–orbit coupling.", "The remaining notes are on the crystal's structure and ground state.", "The gap in r²SCAN+rVV10 is typically 20 to 30% too narrow, by our tests.", "With spin–orbit coupling a gap in r²SCAN+rVV10 is usually too narrow, so it needn't be nearer the real one than the gap without."], "structure": {"cell": {"a": 12.288, "b": 3.807, "c": 7.677, "beta": 123.52}, "sites": [["Pb", "4i", 0.183, 0, 0.7587], ["Cd", "2a", 0, 0, 0], ["O", "4i", 0.1947, 0, 0.0688], ["Cl", "4i", 0.432, 0, 0.7014]], "relaxed_in": "r²SCAN+rVV10", "starting_structure": "a calculated one from the Materials Project"}, "values": {"infrared_active_lines": 9, "strongest_line_cm-1": 287, "its_intensity_km_per_mol": 960, "total_intensity_km_per_mol": 3058, "highest_polar_longitudinal_frequency_cm-1": 522, "lines": [{"frequency_cm-1": 59, "symmetry": "Au (∥ b)", "relative_intensity": 0, "raman_active": false, "kinetic_energy": "Cd 61%, Pb 28%"}, {"frequency_cm-1": 60, "symmetry": "Ag", "relative_intensity": null, "raman_active": true, "kinetic_energy": "Pb 97%"}, {"frequency_cm-1": 67, "symmetry": "Bg", "relative_intensity": null, "raman_active": true, "kinetic_energy": "Pb 99%"}, {"frequency_cm-1": 75, "symmetry": "Bu (⊥ b)", "relative_intensity": 20, "raman_active": false, "kinetic_energy": "Cl 78%, Pb 15%"}, {"frequency_cm-1": 80, "symmetry": "Bu (⊥ b)", "relative_intensity": 6, "raman_active": false, "kinetic_energy": "Cd 45%, Cl 28%, Pb 27%"}, {"frequency_cm-1": 87, "symmetry": "Ag", "relative_intensity": null, "raman_active": true, "kinetic_energy": "Cl 98%"}, {"frequency_cm-1": 131, "symmetry": "Ag", "relative_intensity": null, "raman_active": true, "kinetic_energy": "Pb 92%"}, {"frequency_cm-1": 136, "symmetry": "Bg", "relative_intensity": null, "raman_active": true, "kinetic_energy": "Cl 100%"}, {"frequency_cm-1": 137, "symmetry": "Au (∥ b)", "relative_intensity": 44, "raman_active": false, "kinetic_energy": "Cl 73%, Cd 22%"}, {"frequency_cm-1": 161, "symmetry": "Ag", "relative_intensity": null, "raman_active": true, "kinetic_energy": "Cl 91%"}, {"frequency_cm-1": 165, "symmetry": "Bu (⊥ b)", "relative_intensity": 19, "raman_active": false, "kinetic_energy": "Cl 54%, Cd 40%"}, {"frequency_cm-1": 168, "symmetry": "Bu (⊥ b)", "relative_intensity": 5, "raman_active": false, "kinetic_energy": "Cd 64%, Cl 16%, Pb 16%"}, {"frequency_cm-1": 287, "symmetry": "Au (∥ b)", "relative_intensity": 100, "raman_active": false, "kinetic_energy": "O 92%"}, {"frequency_cm-1": 342, "symmetry": "Bg", "relative_intensity": null, "raman_active": true, "kinetic_energy": "O 99%"}, {"frequency_cm-1": 353, "symmetry": "Ag", "relative_intensity": null, "raman_active": true, "kinetic_energy": "O 99%"}, {"frequency_cm-1": 394, "symmetry": "Bu (⊥ b)", "relative_intensity": 67, "raman_active": false, "kinetic_energy": "O 93%"}, {"frequency_cm-1": 475, "symmetry": "Ag", "relative_intensity": null, "raman_active": true, "kinetic_energy": "O 97%", "motion": "stretches Cd–O"}, {"frequency_cm-1": 478, "symmetry": "Bu (⊥ b)", "relative_intensity": 56, "raman_active": false, "kinetic_energy": "O 90%", "motion": "stretches Cd–O"}]}, "ground_state": {"method": "r²SCAN+rVV10", "program": "dft", "energy_above_hull_meV_per_atom": 0, "magnetic_order": "none"}, "notes_on_the_results": {"notes": ["The Born charges, as means over directions and each element's atoms, are 2.86 for Pb, 2.42 for Cd, −2.43 for O and −1.64 for Cl. A line's dipole needn't follow from the mean Born charges, since their principal values run from 2.22 to 3.44 for Pb and from −2.99 to −1.99 for O."]}, "run_times": {"this_property": ["r²SCAN+rVV10 finite-difference Γ-point phonons with their ground state (7 atoms, 108 k-points): 35 s on 16 vCPUs (AMD EPYC).", "r²SCAN DFPT permittivity and Born charges with their ground state (7 atoms, 108 k-points, further k-points of its own for the field's response): 12 s on 16 vCPUs (AMD EPYC).", "Together these used 13 vCPU-minutes."]}}